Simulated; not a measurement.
{"formula": "Ba5P2O2", "space_group": "Ima2", "property": "lattice thermal conductivity", "of": {"temperature_K": 300}, "method": {"name": "the phonons' Boltzmann equation with three-phonon, four-phonon and isotope scattering, and wave-like tunnelling between branches, on forces from r²SCAN+rVV10", "program": "The DFT code, phono3py 4.13 and FourPhonon 1.3, with our own scripts for the force constants", "known_error": "In our test of r²SCAN near 300 K on 7 crystals with such strongly damped phonons, it was typically a factor of 1.4 from the measured value, and mostly too low."}, "notes": ["The crystal is taken as perfectly ordered, and any mixing of its elements on one kind of site, as in a solid solution, would usually lower the conductivity, and greatly if their masses differ widely.", "The conductivity is a mean over directions, for the perfect lattice as it is at 0 K, whether or not that survives to this temperature.", "The force constants were fitted to the forces in 78 randomly displaced supercells, with Born charges found by perturbation theory with r²SCAN.", "The strongest bonds set the cubic forces' share, which says little of a loosely held atom.", "The carriers' medians are weighted by the heat that each mode carries, and that of the free path needn't be the product of the other two. These medians follow whichever modes still carry the heat, so more scattering can raise them.", "Branches are counted from the lowest at each wavevector.", "The phonons' mesh has 378 wavevectors, and a listed mode's share of the heat is that of all its equivalent wavevectors together. The modes nearest Γ also stand for the longer waves that the mesh misses, so their shares, and those of the lowest frequencies, depend on the mesh. The four-phonon rates are sampled at random, so the lifetime and share of a mode that is scattered mostly that way can be far off.", "Tunnelling between branches is in the conductivity, and is left out of the shares of the heat and of the medians.", "An element's sites are numbered in the order in which the structure lists them.", "Wavevectors q are in the reciprocal axes of the conventional cell. After ≡ comes the shortest equivalent one.", "The remaining notes are on the crystal's structure and ground state.", "The gap in r²SCAN+rVV10 is typically 20 to 30% too narrow, by our tests."], "caution": "Some of these results are doubtful; see the notes after them.", "structure": {"cell": {"a": 20.496, "b": 7.504, "c": 7.192}, "sites": [["Ba", "4b", 0.25, 0.1206, 0], ["Ba", "8c", 0.0138, 0.2443, 0.1445], ["Ba", "8c", 0.1409, 0.5624, 0.9267], ["P", "8c", 0.1085, 0.5199, 0.3866], ["O", "4a", 0, 0, 0.4008], ["O", "4b", 0.25, 0.0676, 0.3553]], "relaxed_in": "r²SCAN+rVV10", "starting_structure": "a calculated one from the Alexandria database"}, "values": {"conductivity_W_per_m_K": 0.77, "conductivity_by_axis_W_per_m_K": {"a": 0.53, "b": 0.9, "c": 0.87}, "isotopically_pure_conductivity_W_per_m_K": 0.77, "conductivity_in_100_nm_grains_W_per_m_K": 0.69, "conductivity_by_axis_within_one_100_nm_grain_W_per_m_K": {"a": 0.48, "b": 0.81, "c": 0.78}, "frequency_below_which_heat_is_carried_in_100_nm_grains_cm-1": {"50%": 45, "90%": 304}, "percent_of_heat_by_the_lowest_three_branches_in_100_nm_grains": 33, "lattice_thermal_diffusivity_mm2_per_s": 0.6, "isochoric_heat_capacity_MJ_per_m3_K": 1.28, "heat_carriers": {"median_free_path_nm": 4.0, "median_speed_km_per_s": 1.6, "median_lifetime_ps": 3.1, "percent_of_heat_capacity_that_carries_half_the_heat": 1.8}, "frequency_below_which_heat_is_carried_cm-1": {"50%": 32, "90%": 296}, "percent_of_heat_by_frequency_cm-1": {"0 to 50": 60, "50 to 100": 13, "100 to 150": 5, "150 to 200": 3, "200 to 250": 3, "250 to 300": 7, "300 to 350": 8, "over 350": 2}, "percent_of_heat_by_branch": {"1": 14, "2": 18, "3": 5, "4": 19, "5": 1, "6": 1, "7 to 54": 42}, "modes_that_carry_the_most_heat": [{"branch": 4, "at": "q = (0, 0, 1/9)", "equivalent_wavevectors": 2, "frequency_cm-1": 19, "speed_km_per_s": 3.5, "lifetime_ps": 26, "percent_of_heat": 4.2}, {"branch": 4, "at": "q = (0, 1/7, 0)", "equivalent_wavevectors": 2, "frequency_cm-1": 23, "speed_km_per_s": 3.2, "lifetime_ps": 17, "percent_of_heat": 3.1}, {"branch": 2, "at": "q = (1/3, 0, 0)", "equivalent_wavevectors": 2, "frequency_cm-1": 11, "speed_km_per_s": 2.0, "lifetime_ps": 49, "percent_of_heat": 2.7}, {"branch": 1, "at": "q = (0, 1/7, 0)", "equivalent_wavevectors": 2, "frequency_cm-1": 13, "speed_km_per_s": 2.0, "lifetime_ps": 36, "percent_of_heat": 2.6}, {"branch": 1, "at": "q = (0, 1/7, 1/9)", "equivalent_wavevectors": 4, "frequency_cm-1": 14, "speed_km_per_s": 1.6, "lifetime_ps": 38, "percent_of_heat": 2.6}, {"branch": 2, "at": "q = (0, 0, 1/9)", "equivalent_wavevectors": 2, "frequency_cm-1": 11, "speed_km_per_s": 2.1, "lifetime_ps": 41, "percent_of_heat": 2.5}, {"branch": 4, "at": "q = (1/3, 0, 1/9)", "equivalent_wavevectors": 4, "frequency_cm-1": 27, "speed_km_per_s": 3.5, "lifetime_ps": 7.4, "percent_of_heat": 2.2}, {"branch": 4, "at": "q = (0, 1/7, 1/9)", "equivalent_wavevectors": 4, "frequency_cm-1": 30, "speed_km_per_s": 3.1, "lifetime_ps": 8.2, "percent_of_heat": 2.1}], "heat_capacity_weighted_anharmonic_linewidth_percent_of_frequency": 7.3, "cubic_forces_at_classical_thermal_displacements_percent_of_harmonic": 20, "four_phonon_percent_of_heat_carrying_phonons_scattering": 19, "tunnelling_percent_of_conductivity": 36}, "ground_state": {"method": "r²SCAN+rVV10", "program": "dft", "energy_above_hull_meV_per_atom": 20, "magnetic_order": "none"}, "notes_on_the_results": {"notes": ["The conductivity would be 19% higher without four-phonon scattering, and 1% lower in the relaxation-time approximation.", "Our own correction for the longest sound waves, which phono3py's mesh samples poorly, gives 8% of the conductivity.", "The grains' walls are taken to scatter every phonon. The conductivity in grains includes 0.28 W/(m K) of tunnelling, which was calculated again with the walls' scattering added to the modes' widths. The values by axis within one grain include tunnelling.", "Tunnelling isn't calculated again for the mean values without four-phonon scattering and with one isotope of each element, but is held at 0.28 W/(m K).", "By the fitted force constants, the lowest optical mode at Γ is 8 cm⁻¹, with 98% of its kinetic energy on Ba (98% on Ba2); and the lowest mode of the waves that double the cell, at the zone-boundary point q = (0, 0, 1) ≡ (1, 0, 0), is 11 cm⁻¹, with 98% of its kinetic energy on Ba (97% on Ba2). Under 40 cm⁻¹ the fit can be off by tens of cm⁻¹, and can hide a weak instability. A mode can be low because its atoms are heavy, so these shares needn't show which atom is held most loosely.", "At 300 K its phonons are strongly damped. Heat then also shifts their frequencies, which is left out, and can change the value by a third or more.", "A separate calculation of its harmonic spectrum, by frozen waves, found no imaginary mode at its own wavevectors."]}, "run_times": {"this_property": ["Drawing of randomly displaced supercells: 1 s on 4 vCPUs (Intel Xeon).", "r²SCAN+rVV10 single point, 82 runs: from 11 s (54 atoms, 4 k-points) to 76 s (90 atoms, 12 k-points) on 16 vCPUs, summing to 32 min.", "r²SCAN DFPT permittivity and Born charges with their ground state (18 atoms, 48 k-points, further k-points of its own for the field's response): 54 s on 16 vCPUs (AMD EPYC).", "phono3py and FourPhonon, phonon Boltzmann transport with three-phonon scattering and randomly sampled four-phonon processes, after a fit of force constants to given forces (18 atoms, 378 three-phonon q-points): 5.1 min on 16 vCPUs (AMD EPYC).", "Together these used 10 vCPU-hours."]}}